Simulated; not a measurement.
{"formula": "MnV5O12", "space_group": "C2", "property": "surface energy and work function", "of": {"face": "(0 0 1)", "terminations": ["O, with O at 0.61 Å and O at 1.15 Å beneath it as cut", "O, with MnV2O2 at 0.69 Å beneath it as cut"]}, "method": {"name": "r²SCAN on a slab", "program": "dft", "known_error": "In our r²SCAN tests on four faces of Fe and Ni, work functions were 0.25 to 1.0 eV too low, and Fe's mean surface energy matched measurement; other magnets' are untested."}, "notes": ["The slab was started in the crystal's magnetic order, and no other was tried at the face.", "The surface stress is rough: in our test on one face of a metal, it went from 0.8 to 1.9 N/m with the mesh and the thickness.", "The moments are sizes, for each element's outermost atoms, however deep those lie. Each is within a sphere whose radius is about 0.4 of its atom's shortest bond, so a change in that bond at the face changes the value by that alone.", "The cut breaks 6.7 V–O (1.76 to 2.05 Å) and 2.2 Mn–O (2.21 Å) bonds per nm², for the two new faces together.", "The slab's two sides differ, so its energy and stress are their means, and any pair of numbers is in the order of the terminations.", "In r²SCAN+U (U = 1.7 eV on Mn and 1 eV on V) the crystal has a gap of 0.35 eV. Here it's relaxed and cut without the U, which our slabs keep only for closed shells, or for magnets with a clear gap. The slab's d or f electrons may still have settled in other orbitals than the crystal's, which isn't checked directly.", "The slab's atoms weren't shaken in DFT, so any distortion that orders the orbitals at the face may have been missed. In our tests with a U on six faces whose ions have a choice of orbitals, shaking lowered two surface energies, by 12 and 23%.", "The slab is bare and stoichiometric. A learned potential (PET-OMat) chose its cut and starting positions, from which r²SCAN relaxed it, with its middle held. A reconstruction may have been missed, and no other thickness was tried.", "The remaining notes are on the crystal's structure and ground state.", "r²SCAN can choose the wrong magnetic order, or give one to a crystal that really has none."], "caution": "The crystal's structure or ground state is in some doubt; see the notes after the results.", "structure": {"cell": {"a": 9.967, "b": 8.981, "c": 5.769, "beta": 110.43}, "sites": [["Mn", "2a", 0, -0.0029, 0], ["V", "2b", 0, 0.8225, 0.5], ["V", "4c", 0.2005, 0.4987, 0.4881], ["V", "4c", 0.2039, 0.3177, 0.9961], ["O", "4c", 0.1136, 0.836, 0.8716], ["O", "4c", 0.116, 0.9864, 0.403], ["O", "4c", 0.134, 0.4188, 0.1908], ["O", "4c", 0.1368, 0.6723, 0.4751], ["O", "4c", 0.1435, 0.3931, 0.6959], ["O", "4c", 0.1528, 0.1419, 0.9864]], "relaxed_in": "r²SCAN", "starting_structure": "a calculated one from the Alexandria database", "slab": {"atoms": 36, "thickness_A": 10.8, "surface_cell": {"a": 6.71, "b": 6.71, "gamma": 96.0}}}, "values": {"mean_surface_energy_J_per_m2": 1.05, "work_function_eV": [6.51, 4.5], "mean_tensile_surface_stress_averaged_over_directions_N_per_m": 0.6, "outer_atoms_move_out_from_slab_middle_A": [{"O": -0.14}, {"O": -0.08}], "moment_within_spheres_of_topmost_atoms_μB": [{"V": {"least": 0.06, "greatest": 0.81}, "Mn": 3.91}, {"V": 0.76, "Mn": 3.87}], "their_moment_within_spheres_in_the_crystal_μB": [{"V": {"least": 0.32, "greatest": 1.63}, "Mn": 3.92}, {"V": 0.25, "Mn": 3.92}]}, "ground_state": {"method": "r²SCAN", "program": "dft", "energy_above_hull_meV_per_atom": 34, "magnetic_order": "ferromagnetic"}, "notes_on_the_results": {"notes": ["Another cut of this face gives 1.04 J/m², as the mean of its two sides.", "The remaining notes are on the crystal's structure and ground state.", "Without a U, the gap in r²SCAN of a compound with moments on an open d shell can be several times too narrow."]}, "run_times": {"this_property": ["The learned potential PET-OMat, first guess at the structure, which DFT may not use (18 atoms): 14 s on 4 vCPUs (Intel Xeon).", "The learned potential PET-OMat, screening and relaxations of candidate slabs, 4 runs: from 99 s (at most 96 atoms, 1 face) to 6.6 min (at most 96 atoms, 12 faces) on 16 vCPUs (AMD EPYC), summing to 16 min.", "r²SCAN relaxation in a fixed cell, 6 runs (spin-polarised, cell with vacuum): from 1.7 min (36 atoms, 42 k-points, 6 steps) to 14 min (72 atoms, 18 k-points, 10 steps) on 16 vCPUs, summing to 41 min.", "r²SCAN single point, 10 runs (spin-polarised): from 1.7 min (36 atoms, 90 k-points, cell with vacuum) to 15 min (72 atoms, 45 k-points, cell with vacuum) on 16 vCPUs, summing to 59 min.", "Together these used 31 vCPU-hours.", "These runs were for 6 cuts of its faces together."]}}